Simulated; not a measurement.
{"formula": "MnIrS3", "space_group": "R-3", "property": "magnetocrystalline anisotropy and orbital moments", "method": {"name": "r²SCAN with spin–orbit coupling, in the projected form, by second variation, summed by tetrahedra", "program": "dft", "known_error": "On 20 ferromagnetic metals in our tests, given their measured structures and orders, it had the measured easy direction for 16 and the anisotropy constant within a factor of two for 10, but another order can reverse its sign. r²SCAN has no unique form for spins that can tilt. On 60 random magnets with small cells, in the DFT code but with smearing, older PAW data and coarser k-meshes, the spin–orbit part in its multicollinear form, which we trust less, differed from the projected form's by a median of 21%, and had the other sign for 6. In the projected form, second variation came within 10% of self-consistent runs for 56 of the 58 of those that had both."}, "notes": ["With so heavy an element, second variation can be a third off a self-consistent result.", "The anisotropy is for 0 K, and includes the dipolar energy. We haven't tested the orbital moments against measurements.", "The remaining notes are on the crystal's structure and ground state.", "Without a U, r²SCAN can turn an insulating sulfide or selenide with moments into a metal, as r²SCAN did GaV₄S₈ in our tests, though most such metals had no gap in HSE06 either.", "r²SCAN can give a metal moments that are too large, or that the real one lacks, and can choose the wrong order."], "caution": "The crystal's structure or ground state is in some doubt; see the notes after the results.", "structure": {"cell": {"a": 6.134, "c": 16.032}, "sites": [["Mn", "6c", 0, 0, 0.1453], ["Ir", "6c", 0, 0, 0.3436], ["S", "18f", 0.0152, 0.3135, 0.2523]], "relaxed_in": "r²SCAN", "starting_structure": "a calculated one from the Alexandria database"}, "values": {"anisotropy_constant_MJ_per_m3": -1.16, "anisotropy_energy_meV_per_magnetic_atom": -0.63, "easy_plane_at_right_angles_to": "c", "direction_is_clear_of_the_k_point_error": true, "field_that_turns_it_out_of_the_plane_T": 5.4, "spin_magnetisation_T": 0.54, "orbital_moments_μB": {"spins along c": {"Mn": 0.016, "Ir": 0.022, "S": 0.006}, "spins along a": {"Mn": 0.014, "Ir": 0.013, "S": 0.007}}}, "ground_state": {"method": "r²SCAN", "program": "dft", "energy_above_hull_meV_per_atom": 106, "magnetic_order": "ferromagnetic"}, "notes_on_the_results": {"notes": ["Spin–orbit coupling is added to the collinear state by second variation. In r²SCAN the spin moments within atomic spheres are Mn 3.89, Ir −0.05, S −0.04 μB.", "The spins lie in the plane at right angles to c. Along c they cost 0.63 meV per magnetic atom more, so K = −1.16 MJ/m³, to within about 0.13 from the k-points and how they are summed.", "In meV per magnetic atom, the energy along a less that along c is made of −0.46 from spin–orbit coupling in second variation with smearing, −0.14 from removing the smearing and −0.03 from the dipolar fields between the atoms (without a sample's shape). Half the change in each element's spin–orbit energy is Mn +0.07, Ir −0.47, S −0.10. That splits what two elements cause together equally between them, and would add up to the first part if second order were exact.", "Orbital moments are means over a site's atoms, projected on orthogonalised (Löwdin) atomic orbitals, in second variation, and positive where parallel to the atom's spin.", "As a magnet it has no easy axis, and so no magnetic hardness.", "The dipolar part is summed over the spin density of the run without spin–orbit coupling. It leaves out each atom's field on itself, taking an atom to be all the points that lie nearest to it.", "In its projected form, r²SCAN sees the spin density only along the direction that is being tested, so a tilt of the spins away from that direction has no exchange field.", "The finest k-mesh has 5,832 points. The directions' energies are summed on it by tetrahedra, which have no smearing but converge more slowly with the k-mesh. The density, the spin and orbital moments and the elements' shares have a Gaussian smearing of 0.1 eV. The PAW data and the cutoff, of 627 eV, are the defaults of the DFT code.", "The remaining notes are on the crystal's structure and ground state.", "The Mn ions lie on a symmetry axis and, by a rough count from the net moment, may have their d level partly filled, and no run started from a Jahn–Teller distortion that alternates from ion to ion. So r²SCAN could have missed a gap that needs such a distortion, or an order of the orbitals or charges."]}, "run_times": {"this_property": ["r²SCAN single point (10 atoms, 6×6×6 k-mesh, spin-polarised): 51 s on 4 vCPUs (Intel Xeon).", "NumPy and SciPy, dipolar sum over the spin density: 14 s on 4 vCPUs (Intel Xeon).", "r²SCAN single point with force-theorem magnetic anisotropy, continued from the converged state, 2 runs (10 atoms, 6×6×6 k-mesh, spin-polarised): 8.0 min (12×12×12 k-mesh for the non-self-consistent bands) and 18 min (18×18×18 k-mesh for the non-self-consistent bands) on 4 vCPUs (Intel Xeon).", "Together these used 1.8 vCPU-hours."]}}